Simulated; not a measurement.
{"formula": "GeH2SI2", "space_group": "Cmc2_1", "property": "orbital make-up of the electronic states", "method": {"name": "r²SCAN+rVV10, with Löwdin's projections of the states", "program": "our DFT code", "known_error": "In our tests on 61 crystals, our DFT code and VASP agreed within 0.05 eV on a centre and 1 point on a share nine times in ten, but another choice of orbitals often changes a share by 10 to 60% of itself, and typically moves a centre by 0.1 eV, or by 0.3 for an early metal's d and 0.7 for a metal's p."}, "notes": ["Our DFT code projects the states on free atoms' orbitals, made orthogonal by Löwdin's method, and our own script averages over energy, so counts and shares are approximate.", "A shell's centre is the mean energy of the middle 80% of its filled states, over all its element's atoms, and its marks are the means around their 10% and 90% points. Its count includes its share of the bonds, so a formally empty shell has one too.", "The shares of the highest filled and the lowest empty state are means over any states that are degenerate with them. Those within 0.3 eV can differ, since a flatter band nearby can outweigh that state.", "The rest of the states lies in shells that aren't named, such as most elements' outer s, or in no orbital, as between the atoms.", "These states are calculated without spin–orbit coupling, which would split I 5p.", "The remaining notes are on the crystal's structure and ground state.", "The gap in r²SCAN+rVV10 is typically 20 to 30% too narrow, by our tests."], "values": {"filled_shells": {"Ge 4s": {"electrons_per_atom": 1.9, "centre_eV": -6.63, "lower_mark_eV": -10.3, "upper_mark_eV": -0.5}, "Ge 4p": {"electrons_per_atom": 1.9, "centre_eV": null, "lower_mark_eV": null, "upper_mark_eV": -1.7}, "H 1s": {"electrons_per_atom": 0.6, "centre_eV": -7.13, "lower_mark_eV": -7.5, "upper_mark_eV": -5.0}, "S 3p": {"electrons_per_atom": 4.2, "centre_eV": null, "lower_mark_eV": null, "upper_mark_eV": -2.5}, "I 5p": {"electrons_per_atom": 5.3, "centre_eV": -1.82, "lower_mark_eV": -3.6, "upper_mark_eV": -0.7}}, "shares_within_0.3_eV_of_the_valence_band_top_percent": {"I 5p": 66, "Ge 4s": 20, "S 3p": 6, "Ge 4p": 6, "the rest": 1}, "shares_within_0.3_eV_of_the_conduction_band_bottom_percent": {"Ge 4p": 76, "S 3p": 8, "I 5p": 5, "H 1s": 1, "Ge 4s": 1, "the rest": 9}, "shares_of_the_highest_filled_state_percent": {"I 5p": 63, "Ge 4s": 23, "S 3p": 9, "Ge 4p": 5, "the rest": 1}, "shares_of_the_lowest_empty_state_percent": {"Ge 4p": 83, "S 3p": 5, "I 5p": 1, "Ge 4s": 1, "the rest": 10}}, "structure": {"cell": {"a": 14.515, "b": 5.61, "c": 8.495}, "sites": [["Ge", "4a", 0, 0.002, 0], ["H", "8b", 0.0679, 0.504, 0.3768], ["S", "4a", 0, 0.5269, 0.4852], ["I", "8b", 0.1442, 0.031, 0.2116]], "relaxed_in": "r²SCAN+rVV10", "starting_structure": "a calculated one from the Alexandria database"}, "ground_state": {"method": "r²SCAN+rVV10", "program": "our DFT code", "energy_above_hull_meV_per_atom": 63, "magnetic_order": "none"}, "notes_on_the_results": {"notes": ["Part of Ge 4p lies far down, among the s bands, which pull its lower mark down to −11.4 eV, and can pull its centre too, which comes out at −4.01 eV, so neither is given as a value.", "Part of S 3p lies far down, among the s bands, which pull its lower mark down to −7.7 eV, and can pull its centre too, which comes out at −5.61 eV, so neither is given as a value.", "Energies are from the valence-band top, and states are counted down to −12 eV, or −17 for Ge 4s, Ge 4p, S 3p and I 5p. A shell may have gaps between its marks, so its centre is a mean and needn't be a level. Weight in a distant band can pull a mark far out, and the centre too."]}, "run_times": {"this_property": ["Our DFT code, r²SCAN+rVV10 single point with density of states (12 atoms, 75 k-points, 847-point k-mesh for the density of states): 75 s on 16 vCPUs (Intel Xeon)."]}}